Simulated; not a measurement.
{"formula": "LiInO2", "space_group": "I4_1/amd", "property": "electronic permittivity and Born charges", "method": {"name": "HSE06 perturbation theory, with the ions held, on the structure from r²SCAN", "program": "dft", "known_error": "In our tests of HSE06 on 19 crystals without moments, the electronic permittivity was typically 2% from the measured one, and at worst 35% too low."}, "notes": ["The indices and the reflectance, at normal incidence, hold well below the gap and above the vibrations, and the polarisability is by Clausius and Mossotti's relation. A single permittivity is a mean over directions, and the single index and the reflectance follow from the mean electronic permittivity. The principal indices are listed lowest first, and the birefringence is their spread.", "Tensors have x along a and y in the plane of a and b, and a Born tensor is that of the atom at its site's listed position, with a row for each direction of the field.", "The structure's stability wasn't tested in HSE06.", "The remaining notes are on the crystal's structure and ground state.", "The gap in r²SCAN is typically 20 to 30% too narrow, by our tests."], "values": {"electronic_permittivity": 3.79, "refractive_index": 1.95, "principal_refractive_indices": [1.947, 1.947, 1.947], "birefringence": 0.001, "reflectance_below_the_gap": 0.103, "electronic_polarisability_Å3_per_formula_unit": 5.02, "electronic_permittivity_tensor": [[3.79, 0, 0], [0, 3.79, 0], [0, 0, 3.79]], "born_charges_e": [{"site": "Li", "mean": 1.12, "tensor": [[1.1, 0, 0], [0, 1.1, 0], [0, 0, 1.15]]}, {"site": "In", "mean": 3.31, "tensor": [[3.4, 0, 0], [0, 3.4, 0], [0, 0, 3.14]]}, {"site": "O", "mean": -2.22, "tensor": [[-2.84, 0, 0], [0, -1.66, 0], [0, 0, -2.15]]}]}, "structure": {"origin_choice": 2, "cell": {"a": 4.325, "c": 9.319}, "sites": [["Li", "4a", 0, 0.75, 0.125], ["In", "4b", 0, 0.25, 0.375], ["O", "8e", 0, 0.25, 0.141]], "relaxed_in": "r²SCAN", "starting_structure": "a calculated one from the Materials Project"}, "ground_state": {"method": "r²SCAN", "program": "dft", "energy_above_hull_meV_per_atom": 0, "magnetic_order": "none"}, "run_times": {"this_property": ["HSE06 single point (8 atoms, 32 k-points): 6 s on 16 vCPUs (AMD EPYC).", "HSE06 DFPT permittivity and Born charges with their ground state (8 atoms, 32 k-points, 64-point k-mesh for the field's response in a reduced basis, 768-point k-mesh for the sum of the electric susceptibility, 3×3×3 k-mesh for the exact exchange in that response): 10 min on 16 vCPUs (AMD EPYC).", "Together these used 2.7 vCPU-hours."]}}